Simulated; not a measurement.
{"formula": "YIn", "space_group": "Cmcm", "property": "a calculation that gave no result", "of": {"calculation": "magnetocrystalline anisotropy", "settings": {"functional": "r2SCAN", "self-consistent": false}}, "method": {"name": "magnetocrystalline anisotropy, for the crystal as relaxed in r²SCAN", "program": "dft"}, "caution": "The crystal's structure or ground state is in some doubt; see the notes after the results.", "structure": {"cell": {"a": 4.546, "b": 11.43, "c": 4.36}, "sites": [["Y", "4c", 0, 0.137, 0.25], ["In", "4c", 0, 0.4163, 0.25]], "relaxed_in": "r²SCAN", "starting_structure": "a calculated one from the Alexandria database"}, "ground_state": {"method": "r²SCAN", "program": "dft", "energy_above_hull_meV_per_atom": 0, "magnetic_order": "ferromagnetic", "kind_of_order_is_decided_in_this_method": false}, "notes_on_the_results": {"notes": ["The anisotropy is not settled, since the spins' response to spin–orbit coupling could not be solved.", "The remaining notes are on the crystal's structure and ground state.", "The magnetic order is undecided, since the lowest states are too close to rank with confidence. DFT often gives a metal weak moments that the real one lacks, so this one's may not be real."]}, "run_times": {"this_calculation": ["r²SCAN single point with force-theorem magnetic anisotropy, stopped by an error (4 atoms, 384 k-points, spin-polarised): 22 s on 16 vCPUs (AMD EPYC)."]}}